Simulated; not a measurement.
{"formula": "Tl3AcPu2Se6", "space_group": "C2/m", "property": "magnetic ground state among collinear orders", "method": {"name": "r²SCAN+rVV10", "program": "dft", "known_error": "On compounds of Ce, Yb and the actinides in our tests, it told rightly whether a magnet has a net moment or is an antiferromagnet in 29 of 41, and gave moments to 30 of 43 that have no magnetic order."}, "notes": ["The moments are spins alone, and a site's is that within a sphere whose radius is about 0.4 of its atom's shortest bond.", "A label such as Se1 counts that element's sites, in the structure's order.", "The values with spin–orbit coupling rest on a further run, with no atom moved and the spins started along c. All the others leave it out. A small change in an actinide's spin doesn't show that the coupling matters little.", "A partly filled 5f shell has several states in r²SCAN, and a calculation can end in one that is up to 0.1 eV per atom above the lowest, with another gap and another ranking of the magnetic orders.", "The moments on plutonium are the spins alone, without the orbital moment, which opposes the spin and is usually as large or larger. The real moments on plutonium, and their order, may be quite different, or they may vanish. With five 5f electrons plutonium's real moment is about 1 μB at most, and with six it is zero, so a larger spin here doesn't mean a larger real moment.", "r²SCAN puts the filled 5f levels of plutonium too high and the empty ones too low, so the real gap may be much wider than r²SCAN's.", "With spin–orbit coupling a gap in r²SCAN+rVV10 is usually too narrow, so it needn't be nearer the real one than the gap without."], "caution": "Some of these results are doubtful; see the notes after them.", "structure": {"cell": {"a": 7.578, "b": 13.013, "c": 7.992, "beta": 108.27}, "sites": [["Tl", "2a", 0, 0, 0], ["Tl", "4g", 0, 0.3361, 0], ["Ac", "2d", 0, 0.5, 0.5], ["Pu", "4h", 0, 0.167, 0.5], ["Se", "4i", 0.2214, 0, 0.7096], ["Se", "8j", 0.2455, 0.3255, 0.7145]], "relaxed_in": "r²SCAN+rVV10", "starting_structure": "a calculated one from the Alexandria database"}, "values": {"magnetic_order": "antiferromagnetic", "kind_of_order_is_decided_in_this_method": true, "net_moment_μB_per_formula_unit": 0.0, "site_moments_μB": {"Pu": [4.83, -4.83], "Se1": [0.05, -0.05]}, "with_spin_orbit": {"sizes_of_spin_moments_μB": {"Pu": 4.64}}, "without_it_on_the_same_k_points": {"sizes_of_spin_moments_μB": {"Pu": 4.83}}, "list_of_orders": [{"order": "the ground state's order (spins opposed in none of the Pu–Pu pairs at 4.35 Å, all at 4.36 Å and all at 7.99 Å)", "energy_meV_per_magnetic_atom": -2.4}, {"order": "spins opposed in none of the Pu–Pu pairs at 4.35 Å, all at 4.36 Å and none at 7.99 Å", "energy_meV_per_magnetic_atom": -1.8}, {"order": "spins opposed in none of the Pu–Pu pairs at 4.35 Å, half at 4.36 Å and all at 7.99 Å", "energy_meV_per_magnetic_atom": -1.8}, {"order": "spins opposed in none of the Pu–Pu pairs at 4.35 Å, none at 4.36 Å and all at 7.99 Å", "energy_meV_per_magnetic_atom": -1.2}, {"order": "parallel spins", "energy_meV_per_magnetic_atom": 0}, {"order": "spins opposed in all of the Pu–Pu pairs at 4.35 Å, half at 4.36 Å and none at 7.99 Å", "energy_meV_per_magnetic_atom": 0.6}]}, "ground_state": {"method": "r²SCAN+rVV10", "program": "dft", "energy_above_hull_meV_per_atom": 15}, "notes_on_the_results": {"notes": ["By their coarse meshes of k-points, the list's energies can be several meV off.", "Spins are parallel out to 4.35 Å, and opposed in all of the Pu–Pu pairs at 4.36 Å.", "This is the lowest state found from 12 collinear starts. The list's distances and energies, per Pu, are from rougher runs with fewer k-points, on the structure relaxed from parallel spins. With the full k-points, and relaxed only where that promised a gain, this state lies 2.5 meV per Pu below parallel spins. Relaxing this order promised next to no gain, so its structure is the one to which the parallel start relaxed. The list leaves out further states, from +1.4 up.", "The ground state's band edges weren't searched for again with spin–orbit coupling, so its gap with that may be too wide."]}}